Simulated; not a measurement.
{"pair": "Sn–Cs", "atomic_numbers": [50, 55], "series": ["Short-range repulsion between Sn and another atom", "Short-range repulsion between Cs and another atom"], "about": "The energy of two neutral atoms as they're pushed together, over that of the separate atoms in the same method. It sets how an ion scatters and slows in plasma etching, sputtering and implantation. Each value is that of the lowest electronic state found with the nuclei at rest. A real collision can be too fast to stay in that state, and can eject electrons, and in a solid the neighbours change the last few eV.", "method": "All-electron calculations in PySCF, spin-unrestricted, with scalar relativity (spin-free X2C), Gaussian nuclei, density fitting and no spin–orbit coupling. The basis is Dyall's uncontracted all-electron triple-zeta one, to which we added even-tempered diffuse functions, and d and f functions in its gaps. It has no counterpoise correction. Of the functionals, r²SCAN is the main one, and only ωB97M-V has a term for dispersion.", "search": "At each distance r²SCAN searched the spins and the numbers of filled σ, π, δ and φ orbitals, in the like double-zeta basis, with real orbitals and the symmetry C2v. It moved one electron at a time, tried the neighbouring distances' configurations and orbitals, and tried opposite spins on the two atoms. The other methods ranked up to twelve of its configurations within 2 eV of its lowest, in that basis. Its own lowest few and each of theirs were then run in the triple-zeta basis, where each method gives its lowest. They all start from r²SCAN's orbitals, so they can miss a state that it puts higher or lacks, as where Hartree–Fock would part the two spins further, or slide into another of the same symmetry. No solution's stability was tested, so one may be a saddle point, and too high. For each free atom, up to eight within 2 eV were run in every method. A d-block atom was also run from every high-spin filling of its s and d orbitals, and of their hybrids. Under about 100 eV, Hartree–Fock then made a like search of its own for the pair, and gives the lower of its two results. MP2 and CCSD(T) weren't run on that search's states.", "correlated_methods": "CCSD(T) is unrestricted MP2 in the triple-zeta basis, plus the difference between CCSD(T) and MP2 in the double-zeta one, without its highest empty orbitals. For the pair it's the lowest over the configurations that are lowest in r²SCAN, ωB97M-V or MP2. A run with an amplitude over 0.6 has broken down, and isn't counted, for the pair or for an atom. CCSD(T) also needs the same Hartree–Fock determinant in both bases. So under 100 eV it isn't given where a jump in the difference between their MP2 correlation energies suggests otherwise, as at about 0.2% of points. MP2 and CCSD(T) correlate the outer 23 of the 105 electrons, and are given only at distances where a gap still lies between those and the rest. In MP2 tests of four heavy pairs that freeze shallow shells, that raised the repulsion by up to 4% at 20 to 110 eV, and by up to 16% at a few eV.", "formulas": "ZBL, Kr–C and Molière aren't calculations of this pair. They're the general screened Coulomb formulas that simulators of sputtering and implantation use, with the last two on Firsov's screening length, as in SDTrimSP's manual (Mutzke et al., report IPP 2019-02).", "numerical_checks": "A sample of 89 pairs was searched again, about twice as widely. Atoms with open d shells are the hardest to search, and there is one such atom in 39 of those pairs, and two in 14. Of the sample's 1845 distances, the second search was over 0.05 eV lower at 5 (at worst by 0.08 eV, for Mg–La at 2.2 Å, or 4% of its energy of 2.11 eV), and the first at 4 (at worst by 0.12 eV, for Br–Zr at 2 Å, or 7.1% of its energy of -1.67 eV). At 24 test geometries of 12 pairs, a much finer grid, exact integrals on the same density, and dropping fewer nearly dependent functions each moved r²SCAN's repulsion by at most 0.004 eV, and at most 0.7%.", "lab_check": "This sort of pair hasn't been checked against measurements, which we have only for pairs of noble gases. Pairs of noble gases missed our check against 26 curves of 14 pairs, which were fitted to the scattering of fast beams between 1954 and 1974, and mostly come from one review (Leonas, Sov. Phys. Usp. 15, 266 (1973)). At the middles of those curves, from 0.4 to 78 eV, r²SCAN's closest approach is off by a mean 5.4% (the mark was 5%, the signed mean is +3.7% and the worst 13%), CCSD(T)'s by 5.4% and the ZBL formula's by 9.7%. In its changes between pairs, of a mean 0.61 Å, r²SCAN is off by 21% (the mark was a third), with the right sign in 219 of the 222 over 0.1 Å.", "free_atoms_in_r²SCAN": {"Sn": {"spin": 2, "highest_filled_level_eV": -4.41}, "Cs": {"spin": 1, "highest_filled_level_eV": -2.32}}, "energies_eV": [{"distance_Å": 0.35, "r²SCAN": 9861.3, "LDA": 9834.4, "PBE0": 9855.8, "ωB97M-V": 9861.9, "Hartree–Fock": 9877.9, "ZBL": 10346.0, "Kr–C": 9468.3, "Molière": 10755.4}, {"distance_Å": 0.4, "r²SCAN": 6911.7, "LDA": 6888.2, "PBE0": 6908.4, "ωB97M-V": 6913.5, "Hartree–Fock": 6933.0, "ZBL": 7123.8, "Kr–C": 6468.3, "Molière": 7685.3}, {"distance_Å": 0.45, "r²SCAN": 4976.3, "LDA": 4954.1, "PBE0": 4973.4, "ωB97M-V": 4978.2, "Hartree–Fock": 5000.6, "MP2": 4991.8, "CCSD(T)": 4994.0, "ZBL": 5044.1, "Kr–C": 4538.2, "Molière": 5608.3}, {"distance_Å": 0.5, "r²SCAN": 3673.6, "LDA": 3654.3, "PBE0": 3671.8, "ωB97M-V": 3675.9, "Hartree–Fock": 3698.5, "MP2": 3688.2, "CCSD(T)": 3691.0, "ZBL": 3653.2, "Kr–C": 3255.0, "Molière": 4156.3}, {"distance_Å": 0.6, "r²SCAN": 2055.5, "LDA": 2040.0, "PBE0": 2055.4, "ωB97M-V": 2059.5, "Hartree–Fock": 2081.9, "MP2": 2066.6, "CCSD(T)": 2071.1, "ZBL": 2019.7, "Kr–C": 1764.8, "Molière": 2359.0}, {"distance_Å": 0.7, "r²SCAN": 1220.4, "LDA": 1208.2, "PBE0": 1220.7, "ωB97M-V": 1223.9, "Hartree–Fock": 1243.0, "MP2": 1228.1, "CCSD(T)": 1232.6, "ZBL": 1177.0, "Kr–C": 1009.1, "Molière": 1380.4}, {"distance_Å": 0.8, "r²SCAN": 776.0, "LDA": 766.2, "PBE0": 775.9, "ωB97M-V": 778.7, "Hartree–Fock": 793.5, "MP2": 784.0, "CCSD(T)": 785.9, "ZBL": 713.4, "Kr–C": 599.5, "Molière": 825.3}, {"distance_Å": 0.9, "r²SCAN": 495.0, "LDA": 487.6, "PBE0": 494.5, "ωB97M-V": 496.6, "Hartree–Fock": 507.2, "MP2": 500.4, "CCSD(T)": 501.7, "ZBL": 446.1, "Kr–C": 366.2, "Molière": 501.3}, {"distance_Å": 1.0, "r²SCAN": 318.1, "LDA": 312.5, "PBE0": 317.8, "ωB97M-V": 319.3, "Hartree–Fock": 327.2, "MP2": 321.7, "CCSD(T)": 322.6, "ZBL": 286.3, "Kr–C": 228.3, "Molière": 308.4}, {"distance_Å": 1.1, "r²SCAN": 209.1, "LDA": 204.9, "PBE0": 208.9, "ωB97M-V": 210.0, "Hartree–Fock": 215.8, "MP2": 211.4, "CCSD(T)": 212.1, "ZBL": 188.0, "Kr–C": 144.5, "Molière": 191.6}, {"distance_Å": 1.2, "r²SCAN": 141.3, "LDA": 138.0, "PBE0": 141.2, "ωB97M-V": 142.0, "Hartree–Fock": 146.6, "MP2": 142.7, "CCSD(T)": 143.4, "ZBL": 126.0, "Kr–C": 92.54, "Molière": 120.1}, {"distance_Å": 1.3, "r²SCAN": 97.8, "LDA": 94.98, "PBE0": 97.71, "ωB97M-V": 98.27, "Hartree–Fock": 102.2, "MP2": 98.64, "CCSD(T)": 99.26, "ZBL": 86.05, "Kr–C": 59.81, "Molière": 75.74}, {"distance_Å": 1.4, "r²SCAN": 68.71, "LDA": 66.29, "PBE0": 68.64, "ωB97M-V": 69.07, "Hartree–Fock": 72.6, "MP2": 69.26, "CCSD(T)": 69.86, "ZBL": 59.75, "Kr–C": 38.94, "Molière": 48.07}, {"distance_Å": 1.5, "r²SCAN": 48.62, "LDA": 46.52, "PBE0": 48.58, "ωB97M-V": 48.91, "Hartree–Fock": 52.15, "MP2": 49.04, "CCSD(T)": 49.6, "ZBL": 42.13, "Kr–C": 25.5, "Molière": 30.67}, {"distance_Å": 1.6, "r²SCAN": 34.46, "LDA": 32.62, "PBE0": 34.44, "ωB97M-V": 34.69, "Hartree–Fock": 37.69, "MP2": 34.82, "CCSD(T)": 35.32, "ZBL": 30.13, "Kr–C": 16.79, "Molière": 19.65}, {"distance_Å": 1.8, "r²SCAN": 17.16, "LDA": 15.78, "PBE0": 17.2, "ωB97M-V": 17.35, "Hartree–Fock": 19.91, "MP2": 17.51, "CCSD(T)": 17.88, "ZBL": 15.96, "Kr–C": 7.364, "Molière": 8.16}, {"distance_Å": 2.0, "r²SCAN": 8.34, "LDA": 7.291, "PBE0": 8.41, "ωB97M-V": 8.498, "Hartree–Fock": 10.7, "MP2": 8.693, "CCSD(T)": 8.955, "ZBL": 8.793, "Kr–C": 3.272, "Molière": 3.431}, {"distance_Å": 2.2, "r²SCAN": 3.834, "LDA": 3.018, "PBE0": 3.924, "ωB97M-V": 3.964, "Hartree–Fock": 5.877, "MP2": 4.189, "CCSD(T)": 4.364, "ZBL": 4.99, "Kr–C": 1.469, "Molière": 1.457}, {"distance_Å": 2.4, "r²SCAN": 1.539, "LDA": 0.89, "PBE0": 1.634, "ωB97M-V": 1.627, "Hartree–Fock": 3.304, "MP2": 1.878, "CCSD(T)": 1.987, "ZBL": 2.895, "Kr–C": 0.665, "Molière": 0.624}, {"distance_Å": 2.6, "r²SCAN": 0.219, "LDA": -0.132, "PBE0": 0.373, "ωB97M-V": 0.427, "Hartree–Fock": 1.556, "MP2": 0.494, "CCSD(T)": 0.686, "ZBL": 1.708, "Kr–C": 0.303, "Molière": 0.269}, {"distance_Å": 2.8, "r²SCAN": -0.779, "LDA": -1.009, "PBE0": -0.629, "ωB97M-V": -0.506, "Hartree–Fock": 0.298, "MP2": -0.551, "CCSD(T)": -0.389, "ZBL": 1.021, "Kr–C": 0.139, "Molière": 0.117}, {"distance_Å": 3.0, "r²SCAN": -1.337, "LDA": -1.471, "PBE0": -1.184, "ωB97M-V": -1.096, "Hartree–Fock": -0.455, "MP2": -1.136, "CCSD(T)": -1.0, "ZBL": 0.616, "Kr–C": 0.064, "Molière": 0.051}], "closest_approach": {"about": "The turning point of a head-on collision with that energy in the centre-of-mass frame, by interpolating each method's energies.", "values": [{"energy_eV": 1, "distance_Å": {"r²SCAN": 2.472, "LDA": 2.385, "PBE0": 2.491, "ωB97M-V": 2.494, "Hartree–Fock": 2.679, "MP2": 2.519, "CCSD(T)": 2.547, "ZBL": 2.808, "Kr–C": 2.297, "Molière": 2.289}, "formulas'_errors_in_%_of_r²SCAN's_distance": {"ZBL": 13.6, "Kr–C": -7.1, "Molière": -7.4}, "of_the_methods_but_Hartree–Fock": {"spread_in_%_of_r²SCAN's_distance": 6.6, "against_ZBL": "all stop the atoms closer together"}}, {"energy_eV": 3, "distance_Å": {"r²SCAN": 2.259, "LDA": 2.201, "PBE0": 2.266, "ωB97M-V": 2.267, "Hartree–Fock": 2.43, "MP2": 2.289, "CCSD(T)": 2.299, "ZBL": 2.387, "Kr–C": 2.022, "Molière": 2.031}, "formulas'_errors_in_%_of_r²SCAN's_distance": {"ZBL": 5.6, "Kr–C": -10.5, "Molière": -10.1}, "of_the_methods_but_Hartree–Fock": {"spread_in_%_of_r²SCAN's_distance": 4.3, "against_ZBL": "all stop the atoms closer together"}}, {"energy_eV": 10, "distance_Å": {"r²SCAN": 1.95, "LDA": 1.92, "PBE0": 1.952, "ωB97M-V": 1.955, "Hartree–Fock": 2.022, "MP2": 1.96, "CCSD(T)": 1.968, "ZBL": 1.956, "Kr–C": 1.725, "Molière": 1.753}, "formulas'_errors_in_%_of_r²SCAN's_distance": {"ZBL": 0.3, "Kr–C": -11.5, "Molière": -10.1}, "of_the_methods_but_Hartree–Fock": {"spread_in_%_of_r²SCAN's_distance": 2.5, "against_ZBL": "they disagree on the sign"}}, {"energy_eV": 30, "distance_Å": {"r²SCAN": 1.64, "LDA": 1.623, "PBE0": 1.64, "ωB97M-V": 1.642, "Hartree–Fock": 1.671, "MP2": 1.643, "CCSD(T)": 1.648, "ZBL": 1.601, "Kr–C": 1.461, "Molière": 1.505}, "formulas'_errors_in_%_of_r²SCAN's_distance": {"ZBL": -2.4, "Kr–C": -10.9, "Molière": -8.2}, "of_the_methods_but_Hartree–Fock": {"spread_in_%_of_r²SCAN's_distance": 1.5, "against_ZBL": "all stop the atoms farther apart"}}, {"energy_eV": 100, "distance_Å": {"r²SCAN": 1.294, "LDA": 1.286, "PBE0": 1.294, "ωB97M-V": 1.295, "Hartree–Fock": 1.306, "MP2": 1.296, "CCSD(T)": 1.298, "ZBL": 1.26, "Kr–C": 1.182, "Molière": 1.24}, "formulas'_errors_in_%_of_r²SCAN's_distance": {"ZBL": -2.6, "Kr–C": -8.6, "Molière": -4.2}, "of_the_methods_but_Hartree–Fock": {"spread_in_%_of_r²SCAN's_distance": 0.9, "against_ZBL": "all stop the atoms farther apart"}}, {"energy_eV": 300, "distance_Å": {"r²SCAN": 1.014, "LDA": 1.009, "PBE0": 1.013, "ωB97M-V": 1.015, "Hartree–Fock": 1.02, "MP2": 1.016, "CCSD(T)": 1.017, "ZBL": 0.989, "Kr–C": 0.942, "Molière": 1.006}, "formulas'_errors_in_%_of_r²SCAN's_distance": {"ZBL": -2.4, "Kr–C": -7.1, "Molière": -0.8}, "of_the_methods_but_Hartree–Fock": {"spread_in_%_of_r²SCAN's_distance": 0.7, "against_ZBL": "all stop the atoms farther apart"}}, {"energy_eV": 1000, "distance_Å": {"r²SCAN": 0.743, "LDA": 0.741, "PBE0": 0.743, "ωB97M-V": 0.744, "Hartree–Fock": 0.748, "MP2": 0.745, "CCSD(T)": 0.746, "ZBL": 0.732, "Kr–C": 0.702, "Molière": 0.762}, "formulas'_errors_in_%_of_r²SCAN's_distance": {"ZBL": -1.5, "Kr–C": -5.6, "Molière": 2.6}, "of_the_methods_but_Hartree–Fock": {"spread_in_%_of_r²SCAN's_distance": 0.7, "against_ZBL": "all stop the atoms farther apart"}}, {"energy_eV": 3000, "distance_Å": {"r²SCAN": 0.534, "LDA": 0.533, "PBE0": 0.534, "ωB97M-V": 0.534, "Hartree–Fock": 0.535, "MP2": 0.535, "CCSD(T)": 0.535, "ZBL": 0.532, "Kr–C": 0.513, "Molière": 0.557}, "formulas'_errors_in_%_of_r²SCAN's_distance": {"ZBL": -0.3, "Kr–C": -4.0, "Molière": 4.3}, "of_the_methods_but_Hartree–Fock": {"spread_in_%_of_r²SCAN's_distance": 0.4, "against_ZBL": "all stop the atoms farther apart"}}]}, "momentum_transfer_cross_section": {"about": "The classical scattering integral of 1 − cos θ over the impact area, at that energy in the centre-of-mass frame, by our own quadrature. A calculated curve counts only where it's positive, so the pair's attraction is left out. The nuclear stopping is the energy that the moving atom loses to one at rest, integrated over the impact area, and so is that area times half its loss in a head-on collision. It's for the elements' mean masses, and leaves out electronic stopping.", "values": [{"energy_eV": 100, "area_Å²": {"r²SCAN": 6.13, "LDA": 6.04, "PBE0": 6.12, "ωB97M-V": 6.14, "Hartree–Fock": 6.26, "MP2": 6.14, "CCSD(T)": 6.16, "ZBL": 5.75, "Kr–C": 4.99, "Molière": 5.41}, "formulas'_errors_in_%_of_r²SCAN's_area": {"ZBL": -6.2, "Kr–C": -18.6, "Molière": -11.6}, "nuclear_stopping": {"Sn on Cs": {"energy_in_the_laboratory_eV": 189, "eV_Å²": {"r²SCAN": 578.0, "ZBL": 542.0}}, "Cs on Sn": {"energy_in_the_laboratory_eV": 212, "eV_Å²": {"r²SCAN": 647.0, "ZBL": 607.0}}}}, {"energy_eV": 300, "area_Å²": {"r²SCAN": 3.81, "LDA": 3.77, "PBE0": 3.8, "ωB97M-V": 3.81, "Hartree–Fock": 3.85, "MP2": 3.82, "CCSD(T)": 3.83, "ZBL": 3.61, "Kr–C": 3.25, "Molière": 3.65}, "formulas'_errors_in_%_of_r²SCAN's_area": {"ZBL": -5.2, "Kr–C": -14.6, "Molière": -4.0}, "nuclear_stopping": {"Sn on Cs": {"energy_in_the_laboratory_eV": 568, "eV_Å²": {"r²SCAN": 1080.0, "ZBL": 1020.0}}, "Cs on Sn": {"energy_in_the_laboratory_eV": 636, "eV_Å²": {"r²SCAN": 1210.0, "ZBL": 1140.0}}}}, {"energy_eV": 1000, "area_Å²": {"r²SCAN": 2.13, "LDA": 2.12, "PBE0": 2.13, "ωB97M-V": 2.14, "Hartree–Fock": 2.16, "MP2": 2.15, "CCSD(T)": 2.15, "ZBL": 2.04, "Kr–C": 1.87, "Molière": 2.18}, "formulas'_errors_in_%_of_r²SCAN's_area": {"ZBL": -4.6, "Kr–C": -12.4, "Molière": 2.3}, "nuclear_stopping": {"Sn on Cs": {"energy_in_the_laboratory_eV": 1893, "eV_Å²": {"r²SCAN": 2010.0, "ZBL": 1920.0}}, "Cs on Sn": {"energy_in_the_laboratory_eV": 2120, "eV_Å²": {"r²SCAN": 2260.0, "ZBL": 2150.0}}}}, {"energy_eV": 3000, "area_Å²": {"r²SCAN": 1.14, "LDA": 1.13, "PBE0": 1.14, "ωB97M-V": 1.14, "Hartree–Fock": 1.14, "MP2": 1.14, "CCSD(T)": 1.14, "ZBL": 1.12, "Kr–C": 1.04, "Molière": 1.23}, "formulas'_errors_in_%_of_r²SCAN's_area": {"ZBL": -1.5, "Kr–C": -8.8, "Molière": 8.2}, "nuclear_stopping": {"Sn on Cs": {"energy_in_the_laboratory_eV": 5680, "eV_Å²": {"r²SCAN": 3210.0, "ZBL": 3170.0}}, "Cs on Sn": {"energy_in_the_laboratory_eV": 6359, "eV_Å²": {"r²SCAN": 3600.0, "ZBL": 3540.0}}}}]}, "electronic_states": {"about": "In r²SCAN. The screening is the energy as a share of the bare nuclei's repulsion. The spin is the excess of electrons with one spin over those with the other, or 2S. Where S² is well over S(S + 1), the determinant mixes several spin states, and its spin needn't be the true ground state's. Other methods' spins are given where their lowest configuration's differs. A dipole is positive if the second atom's end is. The next configuration's energy is over the lowest's, and is given only where one that was run lies within 1 eV. It has to differ in its numbers of σ, π, δ or φ electrons, or of doubly filled orbitals.", "values": [{"distance_Å": 0.35, "screening": 0.0872, "electrons": "39 σ, 42 π, 20 δ, 4 φ", "spin": 3, "S²": 3.75, "highest_filled_level_eV": -2.6, "dipole_D": 0.58, "spin_in_other_methods": {"LDA": 1}, "next_configuration_eV": 0.21, "starts_tried": 16}, {"distance_Å": 0.4, "screening": 0.0698, "electrons": "38 σ, 43 π, 20 δ, 4 φ", "spin": 1, "S²": 1.45, "highest_filled_level_eV": -3.12, "dipole_D": 2.54, "spin_in_other_methods": {"Hartree–Fock": 3}, "next_configuration_eV": 0.18, "starts_tried": 14}, {"distance_Å": 0.45, "screening": 0.0566, "electrons": "38 σ, 43 π, 20 δ, 4 φ", "spin": 1, "S²": 0.75, "highest_filled_level_eV": -5.79, "dipole_D": 0.64, "starts_tried": 9}, {"distance_Å": 0.5, "screening": 0.0464, "electrons": "38 σ, 43 π, 20 δ, 4 φ", "spin": 1, "S²": 0.75, "highest_filled_level_eV": -6.26, "dipole_D": 0.02, "starts_tried": 11}, {"distance_Å": 0.6, "screening": 0.0311, "electrons": "39 σ, 44 π, 20 δ, 2 φ", "spin": 3, "S²": 3.77, "highest_filled_level_eV": -4.43, "dipole_D": 0.16, "spin_in_other_methods": {"Hartree–Fock": 1}, "next_configuration_eV": 0.43, "starts_tried": 26}, {"distance_Å": 0.7, "screening": 0.0216, "electrons": "40 σ, 45 π, 20 δ", "spin": 1, "S²": 0.76, "highest_filled_level_eV": -3.76, "dipole_D": 0.91, "spin_in_other_methods": {"PBE0": 3, "ωB97M-V": 3, "Hartree–Fock": 3}, "next_configuration_eV": 0.12, "starts_tried": 23}, {"distance_Å": 0.8, "screening": 0.0157, "electrons": "42 σ, 45 π, 18 δ", "spin": 3, "S²": 3.76, "highest_filled_level_eV": -3.3, "dipole_D": -0.9, "next_configuration_eV": 0.06, "starts_tried": 29}, {"distance_Å": 0.9, "screening": 0.0112, "electrons": "43 σ, 46 π, 16 δ", "spin": 3, "S²": 3.76, "highest_filled_level_eV": -2.61, "dipole_D": 0.96, "next_configuration_eV": 0.38, "starts_tried": 20}, {"distance_Å": 1.0, "screening": 0.00803, "electrons": "42 σ, 47 π, 16 δ", "spin": 1, "S²": 0.76, "highest_filled_level_eV": -2.66, "dipole_D": 2.12, "next_configuration_eV": 0.56, "starts_tried": 15}, {"distance_Å": 1.1, "screening": 0.00581, "electrons": "42 σ, 47 π, 16 δ", "spin": 1, "S²": 0.76, "highest_filled_level_eV": -2.91, "dipole_D": 3.45, "starts_tried": 14}, {"distance_Å": 1.2, "screening": 0.00428, "electrons": "42 σ, 47 π, 16 δ", "spin": 1, "S²": 0.76, "highest_filled_level_eV": -3.05, "dipole_D": 4.43, "starts_tried": 14}, {"distance_Å": 1.3, "screening": 0.00321, "electrons": "42 σ, 47 π, 16 δ", "spin": 1, "S²": 0.76, "highest_filled_level_eV": -3.11, "dipole_D": 5.09, "starts_tried": 14}, {"distance_Å": 1.4, "screening": 0.00243, "electrons": "42 σ, 47 π, 16 δ", "spin": 1, "S²": 0.76, "highest_filled_level_eV": -3.13, "dipole_D": 5.51, "starts_tried": 14}, {"distance_Å": 1.5, "screening": 0.00184, "electrons": "42 σ, 47 π, 16 δ", "spin": 1, "S²": 0.76, "highest_filled_level_eV": -3.12, "dipole_D": 5.78, "starts_tried": 14}, {"distance_Å": 1.6, "screening": 0.00139, "electrons": "42 σ, 47 π, 16 δ", "spin": 1, "S²": 0.76, "highest_filled_level_eV": -3.1, "dipole_D": 5.96, "starts_tried": 14}, {"distance_Å": 1.8, "screening": 0.00078, "electrons": "42 σ, 47 π, 16 δ", "spin": 1, "S²": 0.76, "highest_filled_level_eV": -3.02, "dipole_D": 6.2, "starts_tried": 14}, {"distance_Å": 2.0, "screening": 0.000421, "electrons": "42 σ, 47 π, 16 δ", "spin": 1, "S²": 0.76, "highest_filled_level_eV": -2.92, "dipole_D": 6.39, "starts_tried": 14}, {"distance_Å": 2.2, "screening": 0.000213, "electrons": "42 σ, 47 π, 16 δ", "spin": 1, "S²": 0.76, "highest_filled_level_eV": -2.81, "dipole_D": 6.61, "next_configuration_eV": 0.99, "starts_tried": 14}, {"distance_Å": 2.4, "screening": 9.33e-05, "electrons": "42 σ, 47 π, 16 δ", "spin": 1, "S²": 0.76, "highest_filled_level_eV": -2.7, "dipole_D": 6.94, "next_configuration_eV": 0.39, "starts_tried": 16}, {"distance_Å": 2.6, "screening": 1.44e-05, "electrons": "43 σ, 46 π, 16 δ", "spin": 3, "S²": 3.75, "highest_filled_level_eV": -2.8, "dipole_D": 6.01, "spin_in_other_methods": {"LDA": 1, "ωB97M-V": 1}, "next_configuration_eV": 0.17, "starts_tried": 18}, {"distance_Å": 2.8, "screening": -5.51e-05, "electrons": "43 σ, 46 π, 16 δ", "spin": 3, "S²": 3.75, "highest_filled_level_eV": -3.0, "dipole_D": 7.34, "next_configuration_eV": 0.62, "starts_tried": 14}, {"distance_Å": 3.0, "screening": -0.000101, "electrons": "43 σ, 46 π, 16 δ", "spin": 3, "S²": 3.75, "highest_filled_level_eV": -3.13, "dipole_D": 8.39, "next_configuration_eV": 0.96, "starts_tried": 14}]}, "convergence_with_the_basis": [{"distance_Å": 0.5, "r²SCAN_eV": {"double_zeta": 3727.9, "triple_zeta": 3673.6, "quadruple_zeta": 3643.2}, "triple_over_quadruple_in_%": 0.8}, {"distance_Å": 1.0, "r²SCAN_eV": {"double_zeta": 324.6, "triple_zeta": 318.1, "quadruple_zeta": 316.9}, "triple_over_quadruple_in_%": 0.4}, {"distance_Å": 1.6, "r²SCAN_eV": {"double_zeta": 34.83, "triple_zeta": 34.46, "quadruple_zeta": 34.19}, "triple_over_quadruple_in_%": 0.8}, {"distance_Å": 2.2, "r²SCAN_eV": {"double_zeta": 3.976, "triple_zeta": 3.834, "quadruple_zeta": 3.781}, "triple_over_quadruple_in_%": 1.4}], "against_VASP": {"about": "How close VASP's PAW files can come. These are other runs than those above: r²SCAN without spin and with Fermi smearing of 0.3 eV, for the pair and its atoms, so that both codes treat spin and occupations alike. The values are free energies. VASP had its PBE-made files, a cubic box of 11 Å and the stated cutoff. Its error is against PySCF with all electrons, and includes those of its frozen cores, its overlapping spheres, its cutoff and its box, and that of PySCF's basis. The box's reached 3.5% in tests with Cs, at 3 eV. VASP's error is given as a percentage only where the all-electron repulsion is over 3 eV. A null is a run that didn't converge or finish, as VASP's may not where its spheres overlap far.", "values": [{"distance_Å": 1.1, "all_electrons_eV": 209.0, "VASP_eV": {"Sn and Cs_sv at 400 eV": 170.3, "Sn_d and Cs_sv at 400 eV": 243.1, "Sn_sv_GW and Cs_sv_GW at 900 eV": 252.5}, "error_in_%": {"Sn and Cs_sv at 400 eV": -18.5, "Sn_d and Cs_sv at 400 eV": 16.3, "Sn_sv_GW and Cs_sv_GW at 900 eV": 20.8}}, {"distance_Å": 1.2, "all_electrons_eV": 141.3, "VASP_eV": {"Sn and Cs_sv at 400 eV": 132.3, "Sn_d and Cs_sv at 400 eV": 171.5, "Sn_sv_GW and Cs_sv_GW at 900 eV": 181.0}, "error_in_%": {"Sn and Cs_sv at 400 eV": -6.4, "Sn_d and Cs_sv at 400 eV": 21.4, "Sn_sv_GW and Cs_sv_GW at 900 eV": 28.1}}, {"distance_Å": 1.3, "all_electrons_eV": 97.71, "VASP_eV": {"Sn and Cs_sv at 400 eV": 100.9, "Sn_d and Cs_sv at 400 eV": 119.4, "Sn_sv_GW and Cs_sv_GW at 900 eV": 127.6}, "error_in_%": {"Sn and Cs_sv at 400 eV": 3.3, "Sn_d and Cs_sv at 400 eV": 22.2, "Sn_sv_GW and Cs_sv_GW at 900 eV": 30.6}}, {"distance_Å": 1.4, "all_electrons_eV": 68.62, "VASP_eV": {"Sn and Cs_sv at 400 eV": 75.35, "Sn_d and Cs_sv at 400 eV": 82.0, "Sn_sv_GW and Cs_sv_GW at 900 eV": 87.38}, "error_in_%": {"Sn and Cs_sv at 400 eV": 9.8, "Sn_d and Cs_sv at 400 eV": 19.5, "Sn_sv_GW and Cs_sv_GW at 900 eV": 27.3}}, {"distance_Å": 1.5, "all_electrons_eV": 48.53, "VASP_eV": {"Sn and Cs_sv at 400 eV": 55.01, "Sn_d and Cs_sv at 400 eV": 55.8, "Sn_sv_GW and Cs_sv_GW at 900 eV": 58.74}, "error_in_%": {"Sn and Cs_sv at 400 eV": 13.4, "Sn_d and Cs_sv at 400 eV": 15.0, "Sn_sv_GW and Cs_sv_GW at 900 eV": 21.0}}, {"distance_Å": 1.6, "all_electrons_eV": 34.36, "VASP_eV": {"Sn and Cs_sv at 400 eV": 39.35, "Sn_d and Cs_sv at 400 eV": 37.96, "Sn_sv_GW and Cs_sv_GW at 900 eV": 39.44}, "error_in_%": {"Sn and Cs_sv at 400 eV": 14.5, "Sn_d and Cs_sv at 400 eV": 10.5, "Sn_sv_GW and Cs_sv_GW at 900 eV": 14.8}}, {"distance_Å": 1.8, "all_electrons_eV": 17.07, "VASP_eV": {"Sn and Cs_sv at 400 eV": 19.26, "Sn_d and Cs_sv at 400 eV": 17.91, "Sn_sv_GW and Cs_sv_GW at 900 eV": 18.1}, "error_in_%": {"Sn and Cs_sv at 400 eV": 12.9, "Sn_d and Cs_sv at 400 eV": 4.9, "Sn_sv_GW and Cs_sv_GW at 900 eV": 6.0}}, {"distance_Å": 2.0, "all_electrons_eV": 8.249, "VASP_eV": {"Sn and Cs_sv at 400 eV": 9.108, "Sn_d and Cs_sv at 400 eV": 8.593, "Sn_sv_GW and Cs_sv_GW at 900 eV": 8.569}, "error_in_%": {"Sn and Cs_sv at 400 eV": 10.4, "Sn_d and Cs_sv at 400 eV": 4.2, "Sn_sv_GW and Cs_sv_GW at 900 eV": 3.9}}, {"distance_Å": 2.2, "all_electrons_eV": 3.749, "VASP_eV": {"Sn and Cs_sv at 400 eV": 4.144, "Sn_d and Cs_sv at 400 eV": 3.984, "Sn_sv_GW and Cs_sv_GW at 900 eV": 3.904}, "error_in_%": {"Sn and Cs_sv at 400 eV": 10.5, "Sn_d and Cs_sv at 400 eV": 6.3, "Sn_sv_GW and Cs_sv_GW at 900 eV": 4.1}}, {"distance_Å": 2.4, "all_electrons_eV": 1.45, "VASP_eV": {"Sn and Cs_sv at 400 eV": 1.686, "Sn_d and Cs_sv at 400 eV": 1.643, "Sn_sv_GW and Cs_sv_GW at 900 eV": 1.568}}]}, "run_times": ["a free atom's levels in PySCF, in r²SCAN and then Hartree–Fock, to choose its frozen core, 2 runs (1 atoms): 6 to 9 s each on 16 vCPUs (AMD EPYC).", "all-electron runs of a free atom in PySCF: a search of its configurations in r²SCAN, and then LDA, PBE0, ωB97M-V, Hartree–Fock, MP2 and CCSD(T), 2 runs (1 atoms): 31 to 43 s each on 16 vCPUs (AMD EPYC).", "all-electron runs of the pair at each distance in PySCF: a search of its configurations in r²SCAN, and then LDA, PBE0, ωB97M-V, Hartree–Fock, MP2 and CCSD(T) (2 atoms): 6,901 s on 32 vCPUs (Intel Xeon).", "a search of the pair's configurations, in all-electron Hartree–Fock in PySCF (2 atoms): 2,528 s on 32 vCPUs (AMD EPYC).", "all-electron r²SCAN single points without spin in PySCF, of the pair and its atoms (2 atoms): 140 s on 16 vCPUs (AMD EPYC)."]}